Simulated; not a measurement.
{"material": "amorphous SiO₂/largely crystalline HfO₂ with an oxide layer of 50% Sn and 50% Sr", "family": "dipole layers between amorphous silica and largely crystalline hafnia", "design": {"dopant": "Sr", "codopant": "Sn", "share": 50}, "added_cations_1e14_per_cm2": {"Sn": 3.63, "Sr": 3.63}, "method": "Learned potentials made this structure. NEP89 quenched the two films, and PET-MAD relaxed them, and then, with every mass set to 25 u, melted the middle of the stack at 5000 K, held it at 3200 K for 4.5 ps, cooled it to 1400 K in 9 ps and then to 100 K, and relaxed it. r²SCAN at 500 eV (PAW, Γ point, dipole correction) then relaxed it for up to 12 steps, towards 0.12 eV/Å. Atoms tagged 0 stayed where the potentials put them, and those tagged 2 moved as one body. The undoped stacks' and crystalline oxides' values were calculated beforehand in the DFT code, with the same PAW files. A threshold shift is the vacuum step of a blank, which is the same stack with a layer of HfO₂, less this stack's.", "check_against_measurements": "This method missed its check: for six elements, differences between mean shifts were 0.32 V off, where 0.25 was allowed and predicting no change gives 0.44. That supports a large change's direction, and not its size. The other quantities are unchecked. No measured shift was compared for Sn. Measured with Sr alone, in other stacks: the most negative of five caps of unknown dose (Kirsch et al., Applied Physics Letters, 2008), whose shifts were 0.25 to 0.6 V in size (Sivasubramani et al., VLSI Symposium 2007).", "limits": "There is no silicon channel, gate metal or fixed charge, and the layer was put at the interface by hand. The potentials have no explicit long-range electrostatics. PET-MAD's energies favour large dipoles more than r²SCAN's do, so it probably exaggerates differences between layers. The slab's free faces can set its gap. The melt's height is fixed by an assumed volume for each oxide, which the added thickness mostly repeats.", "note": "This is one small glass. Its step scatters from glass to glass by 0.6 to 1.2 V, depending on the layer, so only the mean of many is a prediction. A state's shares are as the DFT code divides it among the atoms, and another division would give other shares.", "zero_of_the_shifts": "The blank only adds HfO₂ to HfO₂, which should shift nothing, yet its vacuum step lies 0.26 ± 0.05 V from that of the stack with no layer, for an unknown cause. So the zero of these shifts is unsure by about that much, and those from the blank were mostly more negative than the measured ones.", "threshold_shift_of_all_cells_V": {"mean": -0.624, "standard_error": 0.077, "cells": 123, "mean_from_the_stack_with_no_layer": -0.378}, "r2SCAN": {"vacuum_step_hafnia_less_silica_eV": -0.906, "slab_gap_eV": 2.909, "highest_filled_state_shares": {"O": 0.95, "Si": 0.0, "Hf": 0.04, "Sr": 0.0, "Sn": 0.0}, "lowest_empty_state_shares": {"O": 0.59, "Si": 0.02, "Hf": 0.03, "Sr": 0.02, "Sn": 0.33}, "threshold_shift_V": -0.713, "largest_force_left_eV_per_angstrom": 0.091, "dopants": {"Sn": {"effective_coordination_number": 5.06, "oxygen_bond_angstrom": 2.043, "share_of_its_oxygens_on_Si": 0.41, "share_of_its_oxygens_on_Hf": 0.53}, "Sr": {"effective_coordination_number": 5.83, "oxygen_bond_angstrom": 2.547, "share_of_its_oxygens_on_Si": 0.45, "share_of_its_oxygens_on_Hf": 0.59}}, "Si_O_Si_bridges": 42, "oxygens_on_one_Si": 12, "O_O_bonds": 0}, "structure_from_the_learned_potentials": {"cell_angstrom": [10.5, 10.5, 30.0], "elements": "O O O O O O Si Si O Si Si O Si Si O O O Si O O O O O Si O Si O O O O O O Si O O Si Si Si O Si O O O O Si O O O Si O O Si Si Si O Si O O O Si O Si O O O Si O O O Si O O O Hf O Hf O O Hf O O O O O Hf Hf O O O O O O Hf O Hf O O O O Hf O O O O O O Hf Hf Hf Hf O O Hf O O O Hf Hf O O O Hf O O O Hf Hf Hf O Hf O O O Hf Hf O O Hf O O O O O Hf O O O O Sr O O Sn O O Sr Sr O Sn Sr O Sn Sn O O", "tags": "01001011010111000000111110000110010111011001010100001110001000111111111121122112221212221211211211112221111212112222212221212222212112111211211111111111111111111111", "positions_angstrom": [[6.141, 8.973, 7.785], [10.166, 4.123, 11.828], [9.391, 1.949, 9.544], [10.166, 5.298, 6.739], [0.921, 7.724, 10.3], [6.963, 2.756, 8.897], [8.291, 3.271, 9.705], [1.686, 9.977, 12.815], [1.742, 6.793, 5.967], [4.229, 9.856, 11.088], [8.683, 5.002, 7.345], [8.378, 0.573, 11.569], [7.709, 6.336, 14.959], [4.989, 9.783, 13.706], [5.403, 3.307, 6.939], [3.148, 7.397, 8.143], [1.824, 9.548, 8.468], [3.17, 6.574, 6.739], [3.683, 3.306, 8.917], [4.172, 9.455, 9.534], [5.567, 0.35, 11.162], [7.283, 6.826, 13.48], [9.156, 7.178, 11.65], [3.45, 3.626, 10.627], [4.794, 4.397, 11.123], [0.199, 6.823, 6.489], [8.494, 9.266, 7.061], [4.538, 7.1, 6.01], [6.724, 8.22, 5.489], [3.302, 2.467, 11.84], [1.556, 4.277, 13.534], [7.877, 6.436, 7.123], [0.592, 8.653, 9.055], [2.144, 4.56, 10.858], [10.077, 9.801, 9.538], [9.005, 0.432, 10.017], [0.198, 7.652, 11.739], [8.475, 1.559, 17.341], [7.638, 0.006, 9.299], [7.565, 7.251, 11.915], [4.152, 0.715, 13.713], [3.407, 5.007, 6.99], [8.854, 4.558, 8.918], [1.006, 6.463, 12.447], [5.357, 8.448, 6.428], [3.741, 6.377, 15.155], [4.016, 9.436, 6.77], [6.531, 5.999, 15.992], [8.147, 7.855, 6.279], [7.968, 3.675, 6.659], [6.979, 1.038, 6.952], [7.304, 10.127, 7.772], [3.04, 1.902, 13.376], [6.077, 5.0, 10.35], [6.946, 9.573, 16.99], [4.506, 4.257, 7.906], [0.11, 7.644, 7.891], [5.345, 5.358, 8.819], [7.051, 2.094, 16.934], [3.329, 9.028, 8.218], [9.567, 7.525, 5.511], [6.842, 2.643, 7.287], [7.356, 4.001, 10.856], [3.573, 4.535, 16.978], [4.606, 8.891, 12.379], [6.944, 10.309, 11.904], [8.791, 5.096, 15.009], [0.326, 9.179, 12.357], [6.607, 6.41, 10.93], [1.06, 4.853, 12.073], [1.54, 1.069, 13.353], [2.672, 10.19, 11.512], [10.379, 3.563, 24.509], [3.184, 9.312, 18.848], [10.391, 7.723, 20.707], [10.377, 10.253, 22.983], [5.128, 9.135, 22.696], [6.91, 2.469, 20.263], [5.306, 6.573, 20.364], [5.127, 6.413, 22.497], [5.128, 3.883, 22.687], [6.876, 3.564, 24.506], [1.525, 0.125, 18.942], [8.627, 9.138, 22.691], [5.086, 1.372, 20.278], [6.878, 5.002, 22.977], [10.38, 6.369, 24.449], [10.375, 1.12, 24.46], [1.673, 2.745, 18.734], [1.627, 9.133, 22.692], [9.274, 2.779, 18.07], [3.372, 2.574, 20.701], [1.627, 7.661, 24.08], [3.321, 0.025, 20.772], [3.387, 3.939, 19.102], [8.628, 3.888, 22.694], [3.574, 7.709, 17.463], [8.566, 0.424, 18.621], [3.605, 7.782, 20.289], [6.831, 9.155, 19.103], [5.135, 1.162, 22.499], [8.628, 6.416, 22.494], [3.375, 8.809, 24.511], [7.209, 8.768, 11.554], [6.937, 10.491, 20.789], [10.317, 2.547, 20.535], [4.808, 6.246, 17.023], [1.628, 2.414, 24.085], [10.439, 9.206, 19.258], [5.127, 7.662, 24.083], [10.235, 5.185, 20.791], [4.725, 2.454, 18.593], [10.38, 5.0, 22.977], [3.378, 6.367, 24.452], [1.632, 6.41, 22.494], [10.376, 8.811, 24.508], [3.378, 10.248, 22.982], [8.564, 1.44, 20.476], [6.877, 6.37, 24.451], [6.878, 8.812, 24.509], [8.629, 1.168, 22.499], [1.668, 1.45, 20.441], [1.63, 3.881, 22.69], [2.178, 9.109, 14.048], [3.379, 3.561, 24.508], [3.379, 4.999, 22.978], [8.627, 7.666, 24.079], [5.129, 2.416, 24.081], [3.38, 1.119, 24.452], [8.653, 6.679, 20.38], [1.624, 1.161, 22.502], [5.077, 10.282, 18.877], [1.535, 8.083, 18.942], [6.878, 10.254, 22.984], [0.083, 4.028, 19.126], [10.279, 0.005, 20.851], [2.932, 10.015, 16.83], [8.628, 2.415, 24.086], [0.059, 9.301, 17.135], [8.777, 7.452, 15.646], [6.882, 1.121, 24.46], [0.656, 4.074, 16.202], [4.99, 5.23, 18.828], [1.799, 6.695, 20.397], [4.789, 9.022, 15.083], [3.426, 5.267, 20.849], [9.328, 5.547, 18.258], [1.307, 6.693, 15.797], [5.081, 0.834, 16.516], [6.947, 7.849, 20.729], [6.563, 10.319, 13.51], [8.766, 9.295, 16.488], [8.672, 8.227, 18.82], [5.847, 7.481, 18.532], [9.827, 3.095, 13.869], [1.248, 1.191, 16.717], [1.684, 5.288, 18.962], [2.886, 8.261, 15.652], [6.972, 3.995, 18.401], [7.042, 5.315, 20.713], [10.141, 5.846, 16.412], [2.433, 4.756, 15.31], [9.245, 0.875, 16.056], [3.123, 2.752, 14.772]]}, "structure_after_r2SCAN": {"cell_angstrom": [10.5, 10.5, 30.0], "elements": "O O O O O O Si Si O Si Si O Si Si O O O Si O O O O O Si O Si O O O O O O Si O O Si Si Si O Si O O O O Si O O O Si O O Si Si Si O Si O O O Si O Si O O O Si O O O Si O O O Hf O Hf O O Hf O O O O O Hf Hf O O O O O O Hf O Hf O O O O Hf O O O O O O Hf Hf Hf Hf O O Hf O O O Hf Hf O O O Hf O O O Hf Hf Hf O Hf O O O Hf Hf O O Hf O O O O O Hf O O O O Sr O O Sn O O Sr Sr O Sn Sr O Sn Sn O O", "tags": "01001011010111000000111110000110010111011001010100001110001000111111111121122112221212221211211211112221111212112222212221212222212112111211211111111111111111111111", "positions_angstrom": [[6.141, 8.973, 7.785], [10.133, 3.897, 11.679], [9.391, 1.949, 9.544], [10.166, 5.298, 6.739], [1.039, 7.726, 10.27], [6.963, 2.756, 8.897], [8.3, 3.278, 9.722], [1.706, 9.811, 12.748], [1.742, 6.793, 5.967], [4.257, 9.816, 11.06], [8.683, 5.002, 7.345], [8.41, 0.579, 11.561], [8.008, 6.092, 14.649], [5.069, 9.576, 13.568], [5.403, 3.307, 6.939], [3.148, 7.397, 8.143], [1.824, 9.548, 8.468], [3.17, 6.574, 6.739], [3.683, 3.306, 8.917], [4.172, 9.455, 9.534], [5.592, 0.319, 11.137], [7.505, 6.703, 13.252], [9.192, 7.128, 11.295], [3.454, 3.564, 10.596], [4.777, 4.359, 11.118], [0.199, 6.823, 6.489], [8.494, 9.266, 7.061], [4.538, 7.1, 6.01], [6.724, 8.22, 5.489], [3.335, 2.316, 11.712], [1.494, 4.088, 13.444], [7.877, 6.436, 7.123], [0.592, 8.653, 9.055], [2.128, 4.454, 10.831], [10.077, 9.801, 9.538], [9.014, 0.437, 10.002], [0.211, 7.537, 11.633], [8.86, 1.318, 16.915], [7.638, 0.006, 9.299], [7.639, 7.213, 11.71], [4.187, 0.491, 13.589], [3.407, 5.007, 6.99], [8.854, 4.558, 8.918], [0.885, 6.288, 12.363], [5.357, 8.448, 6.428], [3.941, 6.123, 14.819], [4.016, 9.436, 6.77], [6.846, 5.68, 15.658], [8.147, 7.855, 6.279], [7.968, 3.675, 6.659], [6.979, 1.038, 6.952], [7.304, 10.127, 7.772], [3.106, 1.698, 13.221], [6.051, 4.979, 10.337], [7.32, 9.334, 16.553], [4.506, 4.257, 7.906], [0.11, 7.644, 7.891], [5.345, 5.358, 8.819], [7.478, 1.89, 16.417], [3.329, 9.028, 8.218], [9.567, 7.525, 5.511], [6.842, 2.643, 7.287], [7.338, 4.004, 10.853], [3.914, 4.275, 16.618], [4.684, 8.743, 12.217], [6.985, 10.272, 11.84], [9.086, 4.851, 14.67], [0.313, 9.033, 12.348], [6.58, 6.422, 10.808], [0.986, 4.678, 11.999], [1.581, 0.902, 13.288], [2.684, 10.08, 11.463], [10.799, 3.263, 24.072], [3.583, 9.063, 18.513], [10.747, 7.459, 20.283], [10.798, 9.953, 22.547], [5.548, 8.835, 22.26], [7.332, 2.193, 19.851], [5.702, 6.308, 19.946], [5.547, 6.113, 22.061], [5.548, 3.583, 22.251], [7.296, 3.264, 24.07], [1.898, -0.134, 18.567], [9.048, 8.838, 22.254], [5.526, 1.108, 19.877], [7.298, 4.702, 22.541], [10.8, 6.069, 24.012], [10.796, 0.82, 24.024], [2.111, 2.476, 18.318], [2.047, 8.833, 22.255], [9.616, 2.51, 17.719], [3.806, 2.292, 20.291], [2.047, 7.361, 23.644], [3.734, -0.252, 20.356], [3.804, 3.672, 18.707], [9.049, 3.588, 22.258], [3.857, 7.399, 17.161], [8.949, 0.159, 18.161], [4.003, 7.501, 19.917], [7.207, 8.883, 18.672], [5.555, 0.862, 22.063], [9.048, 6.116, 22.058], [3.795, 8.509, 24.074], [7.304, 8.754, 11.454], [7.366, 10.212, 20.351], [10.748, 2.284, 20.092], [5.12, 6.001, 16.634], [2.048, 2.114, 23.649], [10.84, 8.942, 18.86], [5.547, 7.362, 23.647], [10.69, 4.913, 20.354], [5.176, 2.211, 18.186], [10.8, 4.7, 22.541], [3.798, 6.066, 24.016], [2.052, 6.11, 22.058], [10.796, 8.51, 24.071], [3.798, 9.947, 22.546], [8.998, 1.177, 20.047], [7.297, 6.07, 24.015], [7.298, 8.511, 24.073], [9.049, 0.868, 22.063], [2.083, 1.202, 20.031], [2.05, 3.581, 22.254], [2.277, 8.924, 13.919], [3.799, 3.261, 24.071], [3.799, 4.699, 22.541], [9.047, 7.366, 23.643], [5.549, 2.116, 23.645], [3.8, 0.819, 24.016], [9.056, 6.38, 19.941], [2.044, 0.861, 22.066], [5.487, 10.036, 18.476], [1.927, 7.838, 18.589], [7.298, 9.953, 22.548], [0.509, 3.759, 18.652], [10.651, -0.267, 20.428], [3.31, 9.76, 16.544], [9.048, 2.115, 23.65], [0.503, 9.036, 16.698], [9.081, 7.189, 15.348], [7.302, 0.821, 24.023], [0.911, 3.901, 16.18], [5.388, 4.979, 18.407], [2.185, 6.408, 19.989], [4.971, 8.697, 14.862], [3.838, 4.982, 20.424], [9.607, 5.302, 17.955], [1.536, 6.451, 15.516], [5.489, 0.599, 16.202], [7.367, 7.568, 20.268], [6.606, 10.221, 13.436], [9.168, 9.048, 16.181], [9.072, 7.986, 18.314], [6.181, 7.256, 18.1], [9.849, 2.675, 13.671], [1.652, 0.92, 16.321], [2.1, 5.037, 18.543], [3.064, 7.981, 15.432], [7.348, 3.736, 17.994], [7.434, 5.034, 20.289], [10.366, 5.632, 16.109], [2.618, 4.549, 15.094], [9.659, 0.641, 15.648], [3.218, 2.576, 14.57]]}, "run_times": ["melt and quench of 2 cells with the learned potential PET-MAD, 64 runs (164 atoms): 2,154 to 6,388 s each on 4 vCPUs (AMD EPYC, Intel Xeon).", "r²SCAN relaxation, 127 runs (164 atoms): 113 to 1,072 s each on 16 vCPUs (AMD EPYC, Intel Xeon).", "HSE06 single point, 3 runs (164 atoms): 432 to 1,224 s each on 16 vCPUs (AMD EPYC, Intel Xeon)."]}